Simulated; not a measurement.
{"formula": "Li3Ce3USe8", "space_group": "R-3m", "property": "a calculation that gave no result", "of": {"calculation": "an absorption spectrum", "settings": {"gap": "HSE06", "wavelength": 589, "thickness": 500}}, "method": {"name": "an absorption spectrum, for the crystal as relaxed in r²SCAN+rVV10", "program": "dft"}, "notes": ["The remaining notes are on the crystal's structure and ground state.", "r²SCAN leaves the 4f electron of trivalent Ce at the Fermi level, which can make an insulator a metal. A partly filled 4f shell has several states in r²SCAN, and a calculation can end in one that is up to 0.1 eV per atom above the lowest.", "A partly filled 5f shell has several states in r²SCAN, and a calculation can end in one that is up to 0.1 eV per atom above the lowest, with another gap and another ranking of the magnetic orders.", "The ground state's moments on uranium are the spins alone, without the orbital moments that spin–orbit coupling brings. The real moments on uranium, and their order, may be quite different, or they may vanish.", "Beside the open 4f shell of trivalent Ce, Eu or Yb, the gap in r²SCAN+rVV10 usually opens at the 4f levels, and was 4 to 8 times too narrow in our tests on five oxides.", "r²SCAN+rVV10 can choose the wrong magnetic order, or give one to a crystal that really has none."], "caution": "The crystal's structure or ground state is in some doubt; see the notes after the results.", "structure": {"cell": {"a": 8.492, "c": 19.056}, "sites": [["Li", "9d", 0.5, 0, 0.5], ["Ce", "9e", 0.5, 0, 0], ["U", "3a", 0, 0, 0], ["Se", "6c", 0, 0, 0.2467], ["Se", "18h", 0.1599, 0.8401, 0.0841]], "relaxed_in": "r²SCAN+rVV10", "starting_structure": "a calculated one from the Alexandria database"}, "ground_state": {"method": "r²SCAN+rVV10", "program": "dft", "energy_above_hull_meV_per_atom": 48, "magnetic_order": "ferromagnetic", "kind_of_order_is_decided_in_this_method": false}, "notes_on_the_results": {"notes": ["The electrons settled in another state when the spectrum was calculated.", "The remaining notes are on the crystal's structure and ground state.", "The magnetic order is undecided, since no other order was obtained on this structure.", "A distortion to a lower symmetry strains the crystal by up to 0.2%, which is averaged out in the structure that is given."]}, "run_times": {"this_calculation": ["r²SCAN+rVV10 single point with independent-particle optics (15 atoms, 6×6×6 k-mesh, 120 empty bands, k·p interpolation between the k-points, spin-polarised): 48 min on 16 vCPUs (Intel Xeon)."]}}